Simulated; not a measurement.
{"formula": "Ti3V2Zn", "space_group": "P4/mmm", "property": "optical response and colour of a metal", "method": {"name": "r²SCAN", "program": "dft", "known_error": "In our tests on 21 metals, its reflectance near 633 nm missed the measured one by 4 percentage points in the median, but by 19 to 28 in copper, TiN and AuAl₂, and in an earlier test by 38 in VN."}, "notes": ["The spectrum is that of independent particles, without local fields or spin–orbit coupling. The free electrons' damping isn't calculated, but taken as 0.1 eV. The transitions between bands are smeared by 0.1 eV, and their lifetimes, which would smooth peaks and dips, are left out.", "A reflectance is a flat surface's at normal incidence, and the colour is that of its mirror reflection in daylight. They and ε are means over polarisations. The film is free-standing and has that mean ε, and the sunlight is AM1.5G. The sphere is far smaller than the wavelength, and a value for a range is a mean over photon energy. The dip is the lowest clear local minimum from 390 to 750 nm, and its place is only rough.", "These are the figures of the magnetic order that is given, and can change much with that order. The plasma energy and colour can be far off if the moments are false.", "The lowest plasmon is taken as the first energy at which ε₁ rises through zero with an ε₂ under 2, or under 5 if that zero is sharp. The strongest peak of energy loss can lie far higher. Over 8 eV ε₁ often grazes zero, so the plasmon can be many eV wide, and another zero could have counted. Its energy hasn't been tested against measurement.", "The remaining notes are on the crystal's structure and ground state.", "r²SCAN can give a metal moments that are too large, or that the real one lacks, and can choose the wrong order.", "r²SCAN's large moments on V made several metals' volumes over 5% too large in our tests."], "values": {"unscreened_plasma_energy_of_free_electrons_eV": 1.8, "polarisation_of_plasmon_and_onset": "none, as they are those of the mean ε", "lowest_plasmon_eV": 15.52, "interband_onset_eV": null, "reflectance_percent": {"450 nm": 49, "550 nm": 48, "633 nm": 51, "650 nm": 52}, "permittivity_at_633_nm": {"ε1": 4.3, "ε2": 20}, "dip_in_reflectance": {"wavelength_nm": 520, "reflectance_percent": 48}, "interband_ε2": {"0.5 eV": 58, "0.75 eV": 49, "1 eV": 28, "1.25 eV": 21, "1.5 eV": 24, "2 eV": 19, "3 eV": 19, "5 eV": 7.3}, "colour_CIELAB": {"L*": 75, "a*": 2, "b*": -1, "C*": 3}, "sunlight_absorbed_by_an_opaque_piece_percent": 47, "daylight_through_a_10_nm_film_percent": 24, "width_of_hyperbolic_range_eV": 0.0, "absorption_of_a_small_sphere_in_water_um2_per_um3": {"400 to 700 nm": 12, "700 to 1350 nm": 4.7}, "mean_interband_ε2_from_800_to_2500_nm": 33}, "structure": {"cell": {"a": 3.171, "c": 9.484}, "sites": [["Ti", "1a", 0, 0, 0], ["Ti", "2g", 0, 0, 0.3363], ["V", "2h", 0.5, 0.5, 0.1674], ["Zn", "1d", 0.5, 0.5, 0.5]], "relaxed_in": "r²SCAN", "starting_structure": "a calculated one from the Alexandria database"}, "ground_state": {"method": "r²SCAN", "program": "dft", "energy_above_hull_meV_per_atom": 0, "magnetic_order": "antiferromagnetic"}, "notes_on_the_results": {"notes": ["The mean ε₁ first rises through zero at 0.14 eV, but with an ε₂ of 188 that is too damped to count as a plasmon. The lowest zero that is sharp, or has little loss, is the plasmon at 15.52 eV.", "Up to 8 eV, the mean ε₂ of the transitions between bands has a local peak of 6.4 at 6.8 eV. It is already over 1 at 0.3 eV, the lowest energy that is looked at, so no onset is given. A clear window, in which it stays under 1 just above the plasmon, is looked for only where the plasmon lies under 5 eV.", "The absorption of a small sphere of it in water has no strong, clear peak between 0.5 and 5 eV, but rises to 72 μm² per μm³ by 5 eV. The sphere's plasmon needs ε₁ near −3.5 and a small ε₂.", "From 3.43 eV to 3.60 eV, ε₁ is negative for one polarisation and positive for another, and that is the widest of several such stretches. But to count as hyperbolic it has to be larger in size than ε₂ in both, and no such range is 0.05 eV wide. Within that stretch it comes nearest at 3.53 eV, where ε is −1.1 + 17i across c and 1.3 + 20i along c."]}, "run_times": {"this_property": ["r²SCAN single point with independent-particle optics (12 atoms, 486 k-points, 183 bands, k·p interpolation between the k-points, spin-polarised): 93 s on 16 vCPUs (AMD EPYC)."]}}